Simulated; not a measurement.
{"formula": "Ti4Pd3Al2", "space_group": "C2/m", "property": "magnetic moments under pressure", "method": {"name": "r²SCAN, from cells of slightly less and more volume with the shape and atoms relaxed, at 0 K", "program": "dft", "known_error": "In our tests of r²SCAN on three strongly magnetic metals, the net moment's fall with pressure was within 12% of the measured one in two of them, but three times too small in YFe₂, and in 29 crystals whose d ln m/d ln V was 1 or more, another meta-GGA found no magnetic order in half, and typically differed by a factor of two in the rest."}, "notes": ["The remaining notes are on the crystal's structure and ground state.", "r²SCAN can give a metal moments that are too large, or that the real one lacks, and can choose the wrong order."], "structure": {"cell": {"a": 9.33, "b": 4.152, "c": 8.181, "beta": 118.49}, "sites": [["Ti", "4i", 0.013, 0, 0.3376], ["Ti", "4i", 0.3285, 0, 0.1168], ["Pd", "2a", 0, 0, 0], ["Pd", "4i", 0.3351, 0, 0.451], ["Al", "4i", 0.3283, 0, 0.7738]], "relaxed_in": "r²SCAN", "starting_structure": "a calculated one from the Alexandria database"}, "values": {"log_moment_slope_with_log_volume": 1.78, "hydrostatic_bulk_modulus_GPa": 140}, "ground_state": {"method": "r²SCAN", "program": "dft", "energy_above_hull_meV_per_atom": 14, "magnetic_order": "antiferromagnetic"}, "notes_on_the_results": {"notes": ["With 2% less and more volume (steps of 0.02 in ln V), and the shape and atoms relaxed, in the same magnetic order, the pressure changes by +2.92 and −2.69 GPa, which is a bulk modulus of 140 GPa. Each 1% of volume changes a by 0.22%, b by 0.27% and c by 0.32%, and the angles too.", "The integral of the spin density's size, which is 0.38 μB per atom, changes by −3.66% when squeezed and by +3.46% when stretched, so d ln m/d ln V is 1.78."]}, "run_times": {"this_property": ["r²SCAN relaxation in a fixed cell, 9 runs (18 atoms, 384 k-points, spin-polarised): from 47 s (1 step) to 2.7 min (4 steps) on 16 vCPUs, summing to 16 min."]}}